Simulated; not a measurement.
{"formula": "Ca5Ge3", "space_group": "I4/mcm", "property": "Seebeck coefficient against doping and temperature", "of": {"carriers": "electrons"}, "method": {"name": "Boltzmann equation at a constant relaxation time, on r²SCAN's bands with spin–orbit coupling", "program": "The DFT code and BoltzTraP2 26.3.1", "known_error": "In our tests on six undoped semimetals at 300 K, it had the wrong sign in four, and missed the measured coefficients by 9 to 177 μV/K. In later tests with the DFT code on ScAs and WSi₂, whose bands overlap by over 1 eV, it had the right signs, and missed their small coefficients by up to 7 μV/K. Our only test on a doped crystal whose bands overlap by over 0.1 eV in r²SCAN was Cu₃SbSe₄, which is really a semiconductor, and there it missed measured coefficients by up to 340 μV/K."}, "notes": ["BoltzTraP2 interpolated the bands from 246 k-points that symmetry leaves distinct, and misses further points near the edges by about 2 meV.", "Each mass is that of one parabolic band with as many electrons and the same conductivity or Seebeck coefficient. Those are of the electrons alone, and count the undoped crystal's own among them.", "The values without an axis are for grains of all orientations side by side.", "While one sign of carrier conducts, the coefficient depends on how the relaxation time changes with energy, and not on its length. The second set of values has scattering in proportion to the density of states, which in doped crystals missed measurements by more, nearly always falling short, and sometimes had the wrong sign. Among undoped semimetals it had the measured sign in CoSi, NbP, NbAs, TaAs and ScAs, but on r²SCAN's bands not in Fe₂VAl.", "Doping only moves the Fermi level in the static crystal's bands, which is crude at 10²¹ per cm³. Phonon drag and polarons are left out, and whether the crystal can be so doped or so heated isn't calculated."], "caution": "Some of these results are doubtful; see the notes after them.", "values": {"net_doping_per_cm3": [1e+18, 1e+19, 1e+20, 1e+21], "seebeck_coefficient_microvolt_per_K": {"300 K": [-7, -8, -21, -26], "600 K": [-32, -32, -39, -49], "900 K": [-45, -46, -50, -63]}, "seebeck_coefficient_with_scattering_by_density_of_states_microvolt_per_K": {"300 K": [-89, -87, -68, -15], "600 K": [-61, -60, -53, -23], "900 K": [-59, -58, -55, -32]}, "seebeck_coefficient_by_axis_microvolt_per_K": {"a": {"300 K": [-33, -34, -41, -27], "600 K": [-59, -59, -63, -51], "900 K": [-72, -72, -74, -67]}, "c": {"300 K": [48, 47, 31, -20], "600 K": [54, 53, 45, -33], "900 K": [58, 57, 50, -33]}}, "conductivity_over_relaxation_time_1e18_per_ohm_m_s": {"300 K": [12, 12, 13, 37], "600 K": [17, 17, 18, 36], "900 K": [23, 23, 23, 38]}, "conductivity_over_relaxation_time_by_axis_1e18_per_ohm_m_s": {"a": {"300 K": [12, 13, 14, 49], "600 K": [19, 19, 21, 49], "900 K": [27, 27, 28, 49]}, "c": {"300 K": [12, 11, 11, 12], "600 K": [12, 12, 12, 12], "900 K": [14, 14, 13, 14]}}, "undoped_seebeck_coefficient_microvolt_per_K": {"300 K": -7, "600 K": -31, "900 K": -45}, "undoped_seebeck_coefficient_with_scattering_by_density_of_states_microvolt_per_K": {"300 K": -89, "600 K": -61, "900 K": -59}, "undoped_seebeck_coefficient_by_axis_microvolt_per_K": {"a": {"300 K": -33, "600 K": -59, "900 K": -71}, "c": {"300 K": 48, "600 K": 54, "900 K": 58}}, "undoped_conductivity_over_relaxation_time_1e18_per_ohm_m_s": {"300 K": 12, "600 K": 17, "900 K": 23}, "undoped_conductivity_over_relaxation_time_by_axis_1e18_per_ohm_m_s": {"a": {"300 K": 12, "600 K": 19, "900 K": 27}, "c": {"300 K": 12, "600 K": 12, "900 K": 14}}, "undoped_carriers_of_each_sign_per_cm3": {"300 K": 1.5e+20, "600 K": 2.8e+20, "900 K": 4.5e+20}, "fermi_level_above_the_conduction_band_bottom_eV": {"300 K": [0.14, 0.14, 0.16, 0.4], "600 K": [0.19, 0.19, 0.2, 0.4], "900 K": [0.23, 0.23, 0.25, 0.4]}, "conductivity_mass_in_electron_masses": {"300 K": [0.46, 0.46, 0.47, 0.77], "600 K": [0.56, 0.56, 0.57, 0.78], "900 K": [0.66, 0.66, 0.67, 0.8]}, "seebeck_mass_in_electron_masses": {"300 K": [0.71, 0.71, 0.68, 0.88], "600 K": [0.69, 0.69, 0.7, 0.85], "900 K": [0.76, 0.76, 0.76, 0.83]}, "highest_power_factor_over_relaxation_time_1e10_W_per_m_K2_s": {"300 K": 2.6, "600 K": 8.8, "900 K": 15}, "doping_at_that_power_factor_per_cm3": {"300 K": 9e+20, "600 K": 9e+20, "900 K": 1e+21}, "seebeck_coefficient_at_that_power_factor_microvolt_per_K": {"300 K": -28, "600 K": -51, "900 K": -63}, "overlap_of_these_bands_eV": 0.15}, "structure": {"cell": {"a": 7.694, "c": 14.803}, "sites": [["Ca", "4c", 0, 0, 0], ["Ca", "16l", 0.1794, 0.6794, 0.139], ["Ge", "4a", 0, 0, 0.25], ["Ge", "8h", 0.3825, 0.8825, 0]], "relaxed_in": "r²SCAN", "starting_structure": "a measured one from the Crystallography Open Database"}, "ground_state": {"method": "r²SCAN", "program": "dft", "energy_above_hull_meV_per_atom": 1, "magnetic_order": "none"}, "notes_on_the_results": {"notes": ["The undoped crystal's own electrons and holes change the coefficient by 10 μV/K or more up to 10²⁰ per cm³ at 300 K, up to 10²⁰ at 600 K and up to 10²⁰ at 900 K, and the second set's often at heavier doping and lower temperature too. Those values hang on the overlap, and on giving electrons and holes the same relaxation time. r²SCAN can close a real gap. HSE06 gives these bands no gap.", "The bands have an overlap of 0.15 eV, against an overlap of 0.15 eV without spin–orbit coupling. A narrow gap or an overlap can change much with the method, and these results with it.", "Within 0.3 eV of their bottom, the conduction bands have minima at the zone-boundary point k = (0, 0, 1) (one valley) and at a point near k = (0, 0, 0.2) (2 valleys, 0.05 eV higher). Here k is in the reciprocal axes of the conventional cell. Valleys with a barrier of under 15 meV between them count as one.", "If the real crystal has a gap, even HSE06 may leave it too narrow or closed, since the structure was relaxed without one, which can move the bonds that set it.", "The undoped values hang on the overlap, and the coefficient above all on the assumption that electrons and holes have the same relaxation time.", "The highest power factor is sought among the dopings of 10¹⁷ to 10²¹ per cm³ that give the coefficient the carriers' own sign, and leave the Fermi level within 0.5 eV of the overlap. At 900 K it is still rising at one of those limits. At 300, 600 and 900 K its coefficient is under 100 μV/K in size, so the carriers' own conduction of heat would leave a poor thermoelectric.", "The remaining notes are on the crystal's structure and ground state.", "The ground state's bands, in r²SCAN, touch or overlap only slightly, and that functional can close a real gap."]}, "run_times": {"this_property": ["r²SCAN+SOC single point with band energies, 4 runs (16 atoms, 147 k-points): from 32 s (bands at 18 k-points) to 2.2 min (bands at 138 k-points) on 16 vCPUs (AMD EPYC), summing to 5.3 min.", "BoltzTraP2, band interpolation and Boltzmann transport (16 atoms, 14 bands, 246 irreducible k-points): 10 s on 4 vCPUs (AMD EPYC).", "BoltzTraP2, band interpolation and search for valleys (16 atoms, 14 bands, 246 irreducible k-points): 7 s on 4 vCPUs (AMD EPYC).", "Together these used 86 vCPU-minutes."]}}